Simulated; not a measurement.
{"reaction": "[TaO(OH)₃(H₂O)₂] + C₅H₈O₂ ⇌ [Ta(C₅H₇O₂)(OH)₄] + 2 H₂O", "what": "Exchange of hydroxide, oxide or water for C₅H₈O₂, to give Ta(V) with 1 × acetylacetonate, at a net charge of 0", "ligand": {"name": "acetylacetonate", "as_a_neutral_molecule": "C₅H₈O₂", "SMILES_without_its_movable_protons,_and_with_its_donors_numbered": "CC(=[O:1])[CH-:3]C(C)=[O:2]"}, "about": "An equilibrium in water at 25 °C and infinite dilution, of the sort that decides what wet etches, cleans and polishes dissolve and keep in solution. A complex here has one central atom, and is given in its lowest form found, with whatever number of bound waters that has. Ions and ligands are crossed to fill series, so many of these species would really precipitate, polymerise or react further, or form too slowly to be seen, and none of that is considered.", "series": ["Exchange of hydroxide, oxide or water for C₅H₈O₂, to give M(V) with 1 × acetylacetonate, at a net charge of 0", "Exchange of hydroxide, oxide or water for L, with a charge of 0, to give Ta(V) with 1 × L, at a net charge of 0", "Exchange of hydroxide, oxide or water for C₅H₈O₂, to give Ta(V) with n × acetylacetonate, at a net charge of 0", "Exchange of hydroxide, oxide or water for C₅H₈O₂, to give Ta(V) with 1 × acetylacetonate, at a net charge of q"], "method": {"solvent": "There are two models of the water, both inside a continuum. The fuller one gives each solute 12 explicit outer waters, beyond any that are bound to its centre. The other has no outer waters. The continuum has no hydrogen bonds, and hydrates small or highly charged ions too weakly, so without outer waters a reaction that neutralises charge is often too favourable by many powers of ten.", "structures": "The learned potential OrbMol-v2, with a cheap continuum and corrections from DFT, searched the number of bound waters, the donors, the protons' places, the shape and the conformation. The lowest forms were then relaxed in B3LYP-D4 by PySCF, in C-PCM water with SMD's radii, with def2-SVP on H to F, def2-TZVP on heavier atoms (less the main groups' f functions), and diffuse functions on N, chalcogens and halogens. They were ranked by their free energy in ωB97M-V, the main method, less 8 kJ/mol for each bound water, which is our estimate of its gain from outer waters. The lowest was given outer waters, as were any close second and any likely form with one or two more bound waters, which may last only among outer ones. The lowest of those was then taken, by that method and the potential's vibrations, or by DFT's own where those were in doubt. It's used in every method. The model with no outer waters uses the form from which that cluster was begun, which needn't be its own lowest. Except under its clusters, a species is described below as it is with no outer waters.", "outer_waters": "The learned potential searched about 250 arrangements of the outer waters on that form, and B3LYP-D4 relaxed the whole of the likeliest cluster in which the solute keeps its protons and ligands. Its vibrations are from one-sided differences of DFT's forces, less the potential's estimate of their anharmonic error. A solute X has the chemical potential of X(H₂O)₁₂, less that of (H₂O)₁₂ at a twelfth of the liquid's concentration. One minimum so stands for the liquid's many arrangements. Bound waters may come off as it relaxes, which leaves more than 12 outer ones, and those further ones are subtracted at water's own chemical potential. The solute's conformation isn't searched again among the waters, so it may keep an inner hydrogen bond that they would really open. A free ligand, or an ion with only water's ligands, usually has the mean of two or three independent searches. Any CCSD(T) value with outer waters is ωB97M-V's, plus what CCSD(T) changes in the reaction without them, in which each proton is for this counted as H₃O⁺ less H₂O. There is none if a species has another form among the waters.", "free_energies": "All methods share the terms for nuclear motion: a rigid rotor with B3LYP-D4's unscaled harmonic vibrations, from differences of its forces, with Grimme's free-rotor entropy for modes under about 100 cm⁻¹. Small imaginary wavenumbers, which waters' nearly free turns often give, count as real. The terms include the spin's multiplicity and the symmetry number, which for a complex and its clusters is that of its donors on the nearest ideal polyhedron, halved if it's chiral and its ligand isn't. A linear complex has the whole molecule's, if that is larger. Other forms, conformers and orbital degeneracy aren't counted. Solutes are at 1 mol/L, and water is the pure liquid.", "stand_ins": "So it searched again, with a closed-shell element standing in for the centre, for the outer waters of [TaO(OH)₃(H₂O)₂], and for the outer waters of [Ta(C₅H₇O₂)(OH)₄]. DFT relaxed both results with the real element, and the second was taken if it was clearly lower or a new form.", "open_forms": "Where one of the free ligand's lowest forms was closed by a hydrogen bond from an acidic OH, its open conformers were searched too, and the lowest was also given outer waters, unless it lay far higher.", "energies": "Final energies are single points by PySCF, in the def2-TZVPD basis with density fitting, in SMD's continuum of water at 25 °C, with SMD18's radii for Br and I and at least 2 Å for each metal. Elements past Kr have def2's scalar-relativistic core potentials, and there is no other relativity, no spin–orbit coupling and no counterpoise correction. The second continuum is C-PCM, with 1.2 times the van der Waals radii (1.32 Å for H, and at least 2.4 Å for metals) and no surface tensions. The values in a vacuum are on the same structures. There most ions with two or more negative charges don't bind their last electrons, which only the basis holds in. CCSD(T) is a composite estimate of its basis limit in a vacuum, with ωB97M-V's solvation energy added: Hartree–Fock in quadruple zeta, MP2's correlation extrapolated from triple and quadruple zeta (both by PySCF), and Psi4's DLPNO-CCSD(T) less its local MP2 in triple zeta, with its normal cut-offs, but for a tight one on pairs and looser ones on triples. The bases are jun-cc-pV(n+d)Z for H, B to F and Al to Cl, cc-pwCVnZ for the d block, and aug-cc-pwCVnZ less its highest diffuse shell for the heavier p block, with core potentials from Cu on. The d block's outer cores and the heavier p block's d shells are correlated, and other cores are frozen. On 14 small reactions of ours, the local approximation was 0.014 eV (0.6% of their mean size) from canonical CCSD(T) on average, and at most 0.04 eV (3%), and bound every complex a little too weakly. The local approximation can err more for a metal's oxo ions than for other species. On seven such reactions it was within 0.04 eV of canonical CCSD(T) for four, and off by 1.0, 2.2 and 2.3 powers of ten for the rest, the last being for HMnO₄'s pKa with no outer waters, which it puts at −2.0 against the canonical −4.3 (about 50% off).", "water": "With outer waters, a water molecule's chemical potential is the step from (H₂O)₁₂ to (H₂O)₁₃, by the means of about 16 searches of each. Without them, it's that of one molecule in the continuum, at 55.34 mol/L.", "properties": "Charges, spins and Wiberg's bond orders are of ωB97M-V's orbitals in SMD, in intrinsic atomic orbitals that are built on the free atoms' Hartree–Fock orbitals. The frontier levels are that calculation's too, where the lowest empty one is often a diffuse state, and the dipole is about the centre of mass.", "tests": "Of 464 species that were searched again with twice the starts, 13 came out over 14 kJ/mol lower with outer waters, which is 2.5 powers of ten in a constant, and 13 as much higher. The largest fall was 25 kJ/mol. Of 925 searches of outer waters on ions that had several, 1 ended over 25 kJ/mol above their middle one, or the lower of two. Such a stray is left out, but wouldn't be noticed in a complex with a ligand, which nearly always has only one. In 189 reactions with no outer waters, ωB97M-V/def2-QZVPPD was 2.9 kJ/mol from the main method on average (4.2% of their free energies' mean size). In 189 reactions with no outer waters, ωB97M-V by Psi4 was 0.9 kJ/mol from the main method on average (1.3% of their free energies' mean size).", "runs": "The runs below include those on rival forms, whose warnings needn't apply to the forms that are used."}, "results": [{"model": "with 12 outer waters", "equation": "[TaO(OH)₃(H₂O)₂] + C₅H₈O₂ ⇌ [Ta(C₅H₇O₂)(OH)₄] + 2 H₂O", "known_error": "We found too few measured constants of this sort to check it. As a rough guide, this is the check of our binding constants. Against 553 binding constants that were measured, or follow from measured constants, ωB97M-V's values with 12 outer waters were 2.5 powers of ten off on average (50% of their mean size), with a mean error of +1.8.", "scatter": "Independent searches of one solute's outer waters scatter by about 6 kJ/mol, which here is a standard deviation of about 1.4 in the value.", "log₁₀ K of exchange": {"ωB97M-V": 4.2, "PBE0-D3(BJ)": 6.9, "r²SCAN-D4": 7.3}}, {"model": "with no outer waters", "equation": "[TaO(OH)₃(H₂O)₂] + C₅H₈O₂ ⇌ [Ta(C₅H₇O₂)(OH)₄] + 2 H₂O", "known_error": "We found too few measured constants of this sort to check it. As a rough guide, this is the check of our binding constants. Against 553 binding constants that were measured, or follow from measured constants, ωB97M-V's values with no outer waters were 9.3 powers of ten off on average (185% of their mean size), with a mean error of +9.3.", "log₁₀ K of exchange": {"ωB97M-V": 7.8, "PBE0-D3(BJ)": 9.7, "r²SCAN-D4": 10.5, "LC-ωPBE-D3(BJ)": 7.5}, "in_another_continuum": {"ωB97M-V in C-PCM": 10.9}}], "free_energy's_parts_kJ_per_mol": {"ωB97M-V energy in a vacuum": -176.2, "ωB97M-V SMD solvation": 139.7, "B3LYP-D4 nuclear motion, with spin and symmetry": -7.8, "total with no outer waters": -44.3, "ωB97M-V change to the model with outer waters": 20.4, "total with 12 outer waters": -23.9}, "species": [{"species": "[TaO(OH)₃(H₂O)₂]", "spin": "singlet", "coordination_number": 6, "shape": "distorted octahedral", "opposite_each_other": ["H₂O and O", "H₂O and OH", "OH and OH"], "bonds_to_the_centre": [{"donor": "O", "B3LYP-D4_lengths_Å": [1.771], "ωB97M-V_bond_orders": [1.7]}, {"donor": "OH", "B3LYP-D4_lengths_Å": [1.96, 1.98, 1.981], "ωB97M-V_bond_orders": [0.83, 0.78, 0.77]}, {"donor": "H₂O", "B3LYP-D4_lengths_Å": [2.268, 2.445], "ωB97M-V_bond_orders": [0.3, 0.19]}], "ωB97M-V_charges_e": {"Ta": 1.89, "OH, on average": -0.46, "H₂O, on average": 0.16, "O": -0.81}, "most_positive_proton": {"on": "O", "ωB97M-V_charge_e": 0.441, "B3LYP-D4_bond_length_Å": 0.971}, "ωB97M-V_levels_eV": {"highest filled": -10.552, "lowest empty": 0.612}, "ωB97M-V_dipole_D": 18.75, "ωB97M-V_SMD_solvation_energy_kJ_per_mol": -246.6, "CCSD_T1_diagnostic": 0.0189, "B3LYP-D4_zero_point_energy_kJ_per_mol": 237.2, "symmetry_number": 1, "searched": {"relaxations by the learned potential": 264, "constitutions ranked by DFT": 14, "forms that DFT began to relax": 7}, "other_forms": [{"form": "[Ta(OH)₅(H₂O)]", "spin": "singlet", "shape": "octahedral", "donors": {"OH": 5, "H₂O": 1}, "free_energy_above_it_with_no_outer_waters_kJ_per_mol": {"ωB97M-V": -6.3, "PBE0-D3(BJ)": -4.6, "r²SCAN-D4": -7.1, "LC-ωPBE-D3(BJ)": -8.1}}, {"form": "[Ta(OH)₅]", "spin": "singlet", "shape": "trigonal bipyramidal", "donors": {"OH": 5}, "free_energy_above_it_with_no_outer_waters_kJ_per_mol": {"ωB97M-V": 4.1, "PBE0-D3(BJ)": -0.4, "r²SCAN-D4": 3.8, "LC-ωPBE-D3(BJ)": -0.5}}], "forms_compared_with_outer_waters": {"about": "Each is from its own search, and as DFT left it. Their free energies are by ωB97M-V and the learned potential's vibrations, and are unsure by about 10 kJ/mol. ", "forms": [{"form": "[TaO(OH)₃(H₂O)₂]", "spin": "singlet", "shape": "octahedral", "donors": {"OH": 3, "H₂O": 2, "O": 1}, "free_energy_kJ_per_mol": 0}, {"form": "[Ta(OH)₅(H₂O)]", "spin": "singlet", "shape": "octahedral", "donors": {"OH": 5, "H₂O": 1}, "free_energy_kJ_per_mol": 1}]}, "its_clusters_with_outer_waters": [{"hydrogen_bonds_given_to_the_outer_waters": 6, "hydrogen_bonds_taken_from_them": 4, "ωB97M-V_charge_on_them_e": 0.1, "B3LYP-D4_bonds_to_the_centre_Å": {"O": [1.796], "OH": [1.96, 1.962, 2.007], "H₂O": [2.196, 2.381]}, "ωB97M-V_chemical_potential_less_that_with_no_outer_waters_kJ_per_mol": -24.8}, {"hydrogen_bonds_given_to_the_outer_waters": 7, "hydrogen_bonds_taken_from_them": 6, "ωB97M-V_charge_on_them_e": 0.1, "B3LYP-D4_bonds_to_the_centre_Å": {"O": [1.787], "OH": [1.928, 1.988, 2.009], "H₂O": [2.242, 2.423]}, "ωB97M-V_chemical_potential_less_that_with_no_outer_waters_kJ_per_mol": -14.5}]}, {"species": "C₅H₈O₂", "spin": "singlet", "the_ligands'_movable_protons_are_on": {"C": 1}, "ωB97M-V_most_negative_donor's_charge_e": -0.54, "ωB97M-V_levels_eV": {"highest filled": -9.901, "lowest empty": 1.082}, "ωB97M-V_dipole_D": 7.4, "ωB97M-V_SMD_solvation_energy_kJ_per_mol": -44.2, "CCSD_T1_diagnostic": 0.0145, "B3LYP-D4_zero_point_energy_kJ_per_mol": 316.0, "symmetry_number": 1, "searched": {"relaxations by the learned potential": 352, "constitutions ranked by DFT": 4, "forms that DFT began to relax": 10}, "other_forms": [{"form": "C₅H₈O₂", "spin": "singlet", "the_ligands'_movable_protons_are_on": {"carbonyl O": 1}, "conformation": "closed by a hydrogen bond from an acidic OH to another of its oxygens", "free_energy_above_it_with_no_outer_waters_kJ_per_mol": {"ωB97M-V": 3.9, "PBE0-D3(BJ)": -8.3, "r²SCAN-D4": -13.5, "LC-ωPBE-D3(BJ)": 9.0}}], "forms_compared_with_outer_waters": {"about": "Each is from its own search, and as DFT left it. Their free energies are by ωB97M-V and the learned potential's vibrations, and are unsure by about 10 kJ/mol. ", "forms": [{"form": "C₅H₈O₂", "spin": "singlet", "the_ligands'_movable_protons_are_on": {"C": 1}, "free_energy_kJ_per_mol": 0}, {"form": "C₅H₈O₂", "spin": "singlet", "the_ligands'_movable_protons_are_on": {"carbonyl O": 1}, "conformation": "closed by a hydrogen bond from an acidic OH to another of its oxygens", "free_energy_kJ_per_mol": 12}]}, "its_clusters_with_outer_waters": [{"hydrogen_bonds_given_to_the_outer_waters": 0, "hydrogen_bonds_taken_from_them": 3, "ωB97M-V_charge_on_them_e": -0.15, "ωB97M-V_chemical_potential_less_that_with_no_outer_waters_kJ_per_mol": 18.3}, {"hydrogen_bonds_given_to_the_outer_waters": 0, "hydrogen_bonds_taken_from_them": 4, "ωB97M-V_charge_on_them_e": -0.21, "ωB97M-V_chemical_potential_less_that_with_no_outer_waters_kJ_per_mol": 12.7}, {"hydrogen_bonds_given_to_the_outer_waters": 0, "hydrogen_bonds_taken_from_them": 4, "ωB97M-V_charge_on_them_e": -0.19, "ωB97M-V_chemical_potential_less_that_with_no_outer_waters_kJ_per_mol": 14.8}]}, {"species": "[Ta(C₅H₇O₂)(OH)₄]", "spin": "singlet", "coordination_number": 6, "shape": "octahedral", "opposite_each_other": ["OH and OH", "OH and carbonyl O of C₅H₇O₂", "OH and carbonyl O of C₅H₇O₂"], "bonds_to_the_centre": [{"donor": "carbonyl O of C₅H₇O₂", "B3LYP-D4_lengths_Å": [2.098, 2.143], "ωB97M-V_bond_orders": [0.49, 0.42]}, {"donor": "OH", "B3LYP-D4_lengths_Å": [1.926, 1.944, 1.954, 1.958], "ωB97M-V_bond_orders": [0.93, 0.89, 0.86, 0.84]}], "ωB97M-V_charges_e": {"Ta": 1.98, "C₅H₇O₂": -0.37, "OH, on average": -0.4}, "most_positive_proton": {"on": "O", "ωB97M-V_charge_e": 0.418, "B3LYP-D4_bond_length_Å": 0.968}, "ωB97M-V_levels_eV": {"highest filled": -9.179, "lowest empty": 0.212}, "ωB97M-V_dipole_D": 9.71, "ωB97M-V_SMD_solvation_energy_kJ_per_mol": -89.5, "CCSD_T1_diagnostic": 0.0187, "B3LYP-D4_zero_point_energy_kJ_per_mol": 425.4, "symmetry_number": 2, "searched": {"relaxations by the learned potential": 660, "constitutions ranked by DFT": 66, "forms that DFT began to relax": 9}, "other_forms": [{"form": "[Ta(C₅H₇O₂)(OH)₄(H₂O)]", "spin": "singlet", "shape": "pentagonal bipyramidal", "donors": {"carbonyl O of C₅H₇O₂": 2, "OH": 4, "H₂O": 1}, "free_energy_above_it_with_no_outer_waters_kJ_per_mol": {"ωB97M-V": 34.5, "PBE0-D3(BJ)": 40.1, "r²SCAN-D4": 33.2, "LC-ωPBE-D3(BJ)": 40.8}}, {"form": "[TaO(C₅H₇O₂)(OH)₂]", "spin": "singlet", "shape": "square pyramidal", "donors": {"carbonyl O of C₅H₇O₂": 2, "O": 1, "OH": 2}, "free_energy_above_it_with_no_outer_waters_kJ_per_mol": {"ωB97M-V": 24.2, "PBE0-D3(BJ)": 17.5, "r²SCAN-D4": 26.5, "LC-ωPBE-D3(BJ)": 23.3}}], "B3LYP-D4_harmonic_wavenumbers_cm⁻¹": "46 65 74 88 104 114 154 163 165 198 207 212 228 236 254 269 286 296 301 336 423 429 461 485 492 542 555 570 575 623 647 662 675 692 819 966 970 1026 1028 1036 1050 1211 1309 1349 1358 1371 1419 1420 1437 1438 1564 1591 3035 3035 3110 3110 3163 3164 3231 3804 3818 3829 3832", "B3LYP-D4_atoms_Å": "Ta 0.000 0.000 0.000; C -2.722 3.485 0.743; C -2.349 2.120 0.249; O -1.138 1.755 0.467; C -3.295 1.315 -0.408; C -3.025 0.026 -0.886; C -4.085 -0.784 -1.567; O -1.874 -0.539 -0.774; H -2.543 3.537 1.830; H -3.769 3.733 0.530; H -2.062 4.232 0.272; H -4.299 1.712 -0.547; H -3.741 -1.053 -2.579; H -5.038 -0.246 -1.632; H -4.230 -1.727 -1.014; O 1.463 0.931 0.839; O 0.941 -1.635 -0.471; O -0.721 -0.814 1.623; O 0.230 0.767 -1.787; H 1.450 1.817 1.230; H 1.385 -1.737 -1.326; H -1.623 -1.131 1.769; H -0.446 0.855 -2.474", "its_clusters_with_outer_waters": [{"hydrogen_bonds_given_to_the_outer_waters": 3, "hydrogen_bonds_taken_from_them": 4, "ωB97M-V_charge_on_them_e": 0.01, "B3LYP-D4_bonds_to_the_centre_Å": {"carbonyl O of C₅H₇O₂": [2.098, 2.138], "OH": [1.92, 1.939, 1.954, 1.979]}, "ωB97M-V_chemical_potential_less_that_with_no_outer_waters_kJ_per_mol": -2.0}], "the_first_cluster's_B3LYP-D4_atoms_Å": "Ta 0.000 0.000 0.000; C -2.884 3.405 0.338; C -2.430 2.032 -0.056; O -1.267 1.684 0.361; C -3.255 1.197 -0.828; C -2.916 -0.115 -1.184; C -3.872 -0.986 -1.938; O -1.787 -0.653 -0.884; H -2.859 3.494 1.436; H -3.893 3.631 -0.028; H -2.170 4.143 -0.062; H -4.231 1.574 -1.129; H -3.399 -1.309 -2.879; H -4.815 -0.471 -2.157; H -4.073 -1.895 -1.349; O 1.361 1.060 0.843; O 1.017 -1.595 -0.426; O -0.735 -0.838 1.604; O 0.290 0.777 -1.797; H 1.357 2.051 0.948; H 1.589 -1.698 -1.228; H -1.610 -1.230 1.732; H -0.215 0.516 -2.611; O 2.503 -1.861 -2.712; H 3.308 -2.400 -2.698; H 2.797 -0.918 -2.799; O 2.910 0.826 -2.625; H 1.963 0.857 -2.336; H 3.407 0.878 -1.777; O 4.573 4.945 -1.919; H 5.437 4.784 -2.329; H 3.921 4.438 -2.476; O -0.992 -0.091 -4.014; H -0.662 -1.028 -3.978; H -0.611 0.281 -4.823; O 5.880 4.498 2.521; H 6.786 4.425 2.189; H 5.312 4.209 1.767; O 0.024 -2.610 -3.767; H 0.943 -2.378 -3.508; H -0.338 -3.032 -2.955; O 2.708 3.550 -3.304; H 2.907 2.595 -3.178; H 1.884 3.667 -2.769; O -0.709 -3.665 -1.258; H -0.122 -2.998 -0.835; H -0.264 -4.513 -1.114; O 0.440 3.582 -1.725; H 0.309 2.607 -1.758; H 0.766 3.740 -0.813; O 4.202 3.713 0.484; H 4.391 4.159 -0.382; H 4.245 2.746 0.296; O 3.961 1.006 -0.054; H 3.068 0.884 0.350; H 4.527 0.323 0.336; O 1.529 3.730 0.860; H 2.515 3.838 0.778; H 1.251 4.274 1.612"}], "run_times": ["a search by a learned potential (OrbMol-v2, with a cheap continuum), with single points by B3LYP-D4 in C-PCM water in PySCF, 3 runs (3 to 15 atoms): 18 to 187 s each on 8 vCPUs (AMD EPYC, Intel Xeon).", "relaxation of the likeliest forms by B3LYP-D4 in C-PCM water, in PySCF, 2 runs (14 to 26 atoms): 387 to 925 s each on 8 vCPUs (AMD EPYC).", "a search by a learned potential (OrbMol-v2, with a cheap continuum), with single points and forces by B3LYP-D4 in C-PCM water in PySCF, 2 runs (15 to 20 atoms): 181 to 188 s each on 8 vCPUs (AMD EPYC).", "relaxation of the likeliest forms by B3LYP-D4 in C-PCM water, in PySCF, 4 runs (3 to 15 atoms): 17 to 230 s each on 4 vCPUs (AMD EPYC, Intel Xeon).", "vibrations by B3LYP-D4 in C-PCM water, in PySCF, 4 runs (3 to 15 atoms): 5 to 261 s each on 4 vCPUs (AMD EPYC, Intel Xeon).", "def2-TZVPD single points in PySCF, in four functionals in SMD water, and in ωB97M-V also in C-PCM and a vacuum, 15 runs (3 to 23 atoms): 11 to 895 s each on 4 vCPUs (AMD EPYC, Intel Xeon).", "vibrations by B3LYP-D4 in C-PCM water, in PySCF, 5 runs (14 to 26 atoms): 143 to 896 s each on 16 vCPUs (AMD EPYC, Intel Xeon).", "a search for forms with more bound waters by a learned potential (OrbMol-v2, with a cheap continuum), with single points by B3LYP-D4 in C-PCM water in PySCF, 2 runs (17 to 26 atoms): 41 to 63 s each on 8 vCPUs (AMD EPYC).", "a search of outer waters by a learned potential (OrbMol-v2, with a cheap continuum), 11 runs (50 to 59 atoms): 566 to 1,304 s each on 32 vCPUs (AMD EPYC, Intel Xeon).", "relaxation with outer waters by B3LYP-D4 in C-PCM water, in PySCF, 16 runs (50 to 59 atoms): 409 to 1,127 s each on 16 vCPUs (AMD EPYC, Intel Xeon).", "a search of outer waters by a learned potential (OrbMol-v2, with a cheap continuum), with a closed-shell stand-in for the centre, 5 runs (50 to 59 atoms): 758 to 1,669 s each on 32 vCPUs (AMD EPYC, Intel Xeon).", "def2-TZVPD single points in PySCF, in three functionals in SMD water, 10 runs (50 to 51 atoms): 824 to 1,253 s each on 16 vCPUs (AMD EPYC).", "vibrations with outer waters by B3LYP-D4 in C-PCM water, in PySCF, 13 runs (50 to 59 atoms): 1,155 to 3,612 s each on 32 vCPUs (AMD EPYC, Intel Xeon).", "a search by a learned potential (OrbMol-v2, with a cheap continuum), with single points by B3LYP-D4 in C-PCM water in PySCF (29 atoms): 564 s on 16 vCPUs (AMD EPYC).", "a search by a learned potential (OrbMol-v2, with a cheap continuum), with single points and forces by B3LYP-D4 in C-PCM water in PySCF, 2 runs (29 atoms): 560 to 685 s each on 16 vCPUs (AMD EPYC).", "def2-TZVPD single points in PySCF, in four functionals in SMD water, and in ωB97M-V also in C-PCM and a vacuum (26 atoms): 644 s on 8 vCPUs (AMD EPYC).", "def2-TZVPD single points in PySCF, in three functionals in SMD water (59 atoms): 1,488 s on 32 vCPUs (AMD EPYC)."]}